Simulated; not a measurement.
{"material": "amorphous SiO₂/largely crystalline HfO₂ with an oxide layer of 75% Lu and 25% Dy", "family": "dipole layers between amorphous silica and largely crystalline hafnia", "design": {"dopant": "Dy", "codopant": "Lu", "share": 75}, "added_cations_1e14_per_cm2": {"Dy": 1.81, "Lu": 5.44}, "method": "Learned potentials made this structure. NEP89 quenched the two films, and PET-MAD relaxed them, and then, with every mass set to 25 u, melted the middle of the stack at 5000 K, held it at 3200 K for 4.5 ps, cooled it to 1400 K in 9 ps and then to 100 K, and relaxed it. r²SCAN in our DFT code at 500 eV (PAW, Γ point, dipole correction) then relaxed it for up to 12 steps, towards 0.12 eV/Å. Atoms tagged 0 stayed where the potentials put them, and those tagged 2 moved as one body. The undoped stacks' and crystalline oxides' values were calculated beforehand in our DFT code, with the same PAW files. A threshold shift is the vacuum step of a blank, which is the same stack with a layer of HfO₂, less this stack's. The learned potential is poor for open 4f shells, so it melted Y in place of Dy, and only the DFT relaxation tells the two apart. There Dy is trivalent, with its 4f electrons held in the core, so their levels are left out of the gap.", "check_against_measurements": "This method missed its check: for six elements, differences between mean shifts were 0.32 V off, where 0.25 was allowed and predicting no change gives 0.44. That supports a large change's direction, and not its size. The other quantities are unchecked. Measured with Dy alone, in other stacks: about −0.25 V from a 1 nm cap, of which an unknown share reached the interface (Van Elshocht et al., Journal of Vacuum Science and Technology B 27, 209, 2009). No measured shift was compared for Lu.", "limits": "There is no silicon channel, gate metal or fixed charge, and the layer was put at the interface by hand. The potentials have no explicit long-range electrostatics. PET-MAD's energies favour large dipoles more than r²SCAN's do, so it probably exaggerates differences between layers. The slab's free faces can set its gap. The melt's height is fixed by an assumed volume for each oxide, which the added thickness mostly repeats.", "note": "This is one small glass. Its step scatters from glass to glass by 0.6 to 1.2 V, depending on the layer, so only the mean of many is a prediction. A state's shares are as our DFT code divides it among the atoms, and another division would give other shares.", "caution": "Some of these results are doubtful; see the notes after them.", "zero_of_the_shifts": "The blank only adds HfO₂ to HfO₂, which should shift nothing, yet its vacuum step lies 0.26 ± 0.05 V from that of the stack with no layer, for an unknown cause. So the zero of these shifts is unsure by about that much, and those from the blank were mostly more negative than the measured ones.", "threshold_shift_of_all_cells_V": {"mean": -0.384, "standard_error": 0.072, "cells": 127, "mean_from_the_stack_with_no_layer": -0.117}, "r2SCAN": {"vacuum_step_hafnia_less_silica_eV": -0.694, "slab_gap_eV": 4.195, "highest_filled_state_shares": {"O": 0.93, "Si": 0.02, "Hf": 0.01, "Lu": 0.04, "Dy": 0.0}, "lowest_empty_state_shares": {"O": 0.42, "Si": 0.0, "Hf": 0.56, "Lu": 0.01, "Dy": 0.01}, "threshold_shift_V": -0.658, "largest_force_left_eV_per_angstrom": 0.112, "dopants": {"Dy": {"effective_coordination_number": 5.22, "oxygen_bond_angstrom": 2.257, "share_of_its_oxygens_on_Si": 0.09, "share_of_its_oxygens_on_Hf": 0.91}, "Lu": {"effective_coordination_number": 5.13, "oxygen_bond_angstrom": 2.199, "share_of_its_oxygens_on_Si": 0.37, "share_of_its_oxygens_on_Hf": 0.63}}, "Si_O_Si_bridges": 43, "oxygens_on_one_Si": 10, "O_O_bonds": 0}, "structure_from_the_learned_potentials": {"cell_angstrom": [10.5, 10.5, 29.0], "elements": "O O O O Si O O Si O Si O Si O O O O O Si Si O O Si Si Si O Si O O O Si O O O Si Si O O O Si O Si O O Si O Si O O Si O O O O O Si O O O O O O Si O Si Si O O O Si O O Si O O Hf O O O O O Hf O Hf Hf O O O Hf Hf O Hf Hf O O Hf Hf O O O O O O O O O Hf O O Hf Hf O O O O O O O Hf O O O Hf Hf Hf O Hf Hf O O O Hf O O O Hf O O O Hf O Hf O Hf O O O O Lu Dy O Lu Lu O O Dy O Lu Lu O O O O Lu O", "tags": "11101010110011101010101001111111010100000111000000000001100111001111000111221212221211212222211111112212122121221211212111211122221221122111212211111111111111111111", "positions_angstrom": [[1.984, 8.081, 12.34], [7.478, 7.573, 10.179], [9.757, 2.524, 12.055], [5.884, 2.443, 5.662], [0.534, 3.055, 11.143], [0.564, 1.267, 5.577], [5.413, 8.466, 11.753], [8.22, 1.629, 8.462], [9.247, 6.106, 9.262], [3.291, 5.868, 10.338], [4.979, 0.571, 7.427], [3.121, 4.092, 7.845], [5.712, 0.773, 10.195], [0.602, 8.819, 10.107], [4.499, 2.487, 11.957], [8.508, 2.124, 5.422], [7.715, 7.943, 12.863], [9.2, 8.319, 6.039], [1.746, 8.199, 9.153], [8.0, 7.351, 5.433], [6.98, 2.476, 12.003], [5.835, 0.018, 8.68], [6.635, 7.438, 11.697], [1.862, 1.843, 8.939], [3.276, 1.653, 5.793], [4.464, 7.993, 9.095], [8.414, 2.233, 9.927], [3.371, 4.631, 9.33], [10.232, 6.867, 11.731], [0.506, 8.445, 11.72], [0.43, 4.578, 10.667], [1.996, 6.696, 9.752], [7.012, 6.582, 7.71], [9.695, 5.66, 10.731], [3.934, 6.487, 6.332], [3.187, 8.947, 9.433], [9.583, 1.3, 7.659], [5.411, 6.386, 5.638], [4.66, 1.943, 6.612], [0.157, 7.94, 5.39], [6.974, 6.236, 6.109], [9.288, 7.376, 14.838], [3.077, 1.688, 9.986], [8.333, 3.001, 11.332], [1.915, 0.639, 7.848], [9.534, 1.0, 6.055], [1.792, 3.168, 7.977], [2.84, 7.321, 5.473], [8.152, 7.243, 8.67], [7.395, 0.229, 8.274], [2.162, 9.77, 5.587], [4.149, 7.168, 7.773], [7.429, 4.682, 5.791], [3.195, 5.057, 6.557], [1.643, 8.293, 5.97], [1.831, 2.844, 12.073], [4.616, 6.776, 10.123], [9.048, 9.944, 5.788], [7.467, 2.858, 7.704], [6.211, 5.946, 12.209], [3.311, 5.392, 11.863], [5.776, 1.36, 11.754], [4.41, 3.12, 7.701], [1.981, 0.748, 6.202], [3.03, 1.829, 11.609], [0.586, 1.996, 9.925], [5.701, 8.945, 8.801], [2.624, 0.499, 12.386], [7.337, 3.072, 6.096], [9.196, 7.953, 7.642], [1.437, 8.235, 7.567], [7.913, 8.194, 14.447], [2.466, 0.78, 18.416], [7.354, 8.365, 19.892], [2.132, 0.524, 23.182], [0.379, 6.922, 23.606], [9.662, 0.425, 18.083], [2.135, 9.77, 21.598], [8.784, 3.12, 17.722], [5.633, 9.778, 21.594], [9.131, 0.525, 23.18], [5.632, 7.251, 21.795], [6.947, 7.2, 17.483], [5.632, 0.528, 23.179], [1.764, 1.922, 15.032], [5.554, 3.57, 17.649], [5.632, 2.001, 21.789], [9.062, 9.272, 19.272], [7.383, 8.364, 22.078], [7.383, 4.482, 23.551], [5.632, 5.777, 23.183], [0.384, 3.11, 22.08], [3.883, 4.481, 23.555], [0.283, 2.934, 19.879], [1.675, 3.851, 15.49], [0.352, 8.083, 16.2], [1.753, 8.834, 17.5], [7.841, 5.859, 18.939], [3.223, 4.675, 14.501], [3.909, 9.477, 14.913], [0.382, 4.48, 23.551], [9.133, 7.246, 21.785], [0.633, 5.604, 18.921], [7.385, 6.924, 23.605], [9.162, 8.054, 17.602], [7.383, 3.114, 22.077], [2.132, 7.243, 21.792], [5.382, 6.415, 18.177], [3.881, 8.362, 22.082], [7.012, 3.364, 16.388], [7.382, 9.732, 23.553], [0.381, 9.73, 23.549], [7.41, 3.169, 19.994], [2.132, 1.993, 21.79], [3.956, 8.809, 19.856], [6.675, 3.958, 14.543], [3.88, 6.923, 23.61], [9.401, 5.05, 18.031], [9.133, 1.996, 21.791], [2.328, 3.547, 17.514], [10.484, 4.922, 16.299], [1.807, 4.146, 19.397], [3.882, 3.114, 22.08], [2.189, 9.558, 19.339], [6.7, 7.687, 15.413], [8.878, 1.998, 19.427], [2.132, 5.774, 23.184], [5.632, 4.529, 21.596], [3.882, 1.673, 23.606], [3.884, 9.731, 23.555], [4.04, 2.212, 18.138], [7.381, 1.675, 23.604], [9.13, 9.774, 21.595], [3.783, 3.567, 19.826], [5.827, 9.818, 19.477], [9.133, 4.523, 21.594], [0.382, 1.671, 23.609], [0.516, 4.56, 13.854], [9.027, 0.586, 16.101], [5.058, 1.065, 19.292], [9.132, 5.776, 23.177], [7.909, 5.317, 16.493], [0.383, 8.359, 22.077], [2.134, 4.522, 21.599], [1.573, 7.09, 15.152], [8.515, 4.635, 11.376], [4.4, 1.195, 16.449], [5.8, 10.201, 15.65], [9.068, 5.167, 14.578], [6.205, 9.204, 17.57], [0.424, 0.935, 13.549], [5.945, 4.819, 19.437], [8.008, 9.772, 14.901], [7.178, 1.355, 16.327], [2.508, 0.111, 16.164], [0.39, 8.781, 19.95], [1.881, 6.09, 13.344], [3.877, 9.308, 12.833], [10.345, 9.658, 12.502], [0.307, 9.976, 15.423], [9.536, 1.938, 14.861], [5.582, 0.363, 12.964], [5.066, 4.516, 13.177], [7.713, 0.374, 19.626]]}, "structure_after_r2SCAN": {"cell_angstrom": [10.5, 10.5, 29.0], "elements": "O O O O Si O O Si O Si O Si O O O O O Si Si O O Si Si Si O Si O O O Si O O O Si Si O O O Si O Si O O Si O Si O O Si O O O O O Si O O O O O O Si O Si Si O O O Si O O Si O O Hf O O O O O Hf O Hf Hf O O O Hf Hf O Hf Hf O O Hf Hf O O O O O O O O O Hf O O Hf Hf O O O O O O O Hf O O O Hf Hf Hf O Hf Hf O O O Hf O O O Hf O O O Hf O Hf O Hf O O O O Lu Dy O Lu Lu O O Dy O Lu Lu O O O O Lu O", "tags": "11101010110011101010101001111111010100000111000000000001100111001111000111221212221211212222211111112212122121221211212111211122221221122111212211111111111111111111", "positions_angstrom": [[1.844, 8.087, 12.26], [7.462, 7.643, 10.106], [9.81, 2.49, 12.007], [5.884, 2.443, 5.662], [0.567, 3.078, 11.107], [0.564, 1.267, 5.577], [5.307, 8.51, 11.481], [8.22, 1.629, 8.462], [9.161, 6.044, 9.246], [3.307, 5.856, 10.28], [4.979, 0.571, 7.427], [3.121, 4.092, 7.845], [5.706, 0.738, 10.197], [0.529, 8.756, 10.014], [4.544, 2.457, 11.938], [8.508, 2.124, 5.422], [7.616, 8.125, 12.653], [9.2, 8.319, 6.039], [1.746, 8.17, 9.14], [8.0, 7.351, 5.433], [7.071, 2.284, 12.028], [5.835, 0.018, 8.68], [6.562, 7.508, 11.557], [1.862, 1.843, 8.939], [3.276, 1.653, 5.793], [4.487, 7.986, 9.108], [8.435, 2.255, 9.906], [3.36, 4.571, 9.349], [10.14, 6.829, 11.669], [0.367, 8.4, 11.615], [0.362, 4.552, 10.541], [2.0, 6.66, 9.705], [7.012, 6.582, 7.71], [9.623, 5.6, 10.703], [3.934, 6.487, 6.332], [3.18, 8.905, 9.485], [9.583, 1.3, 7.659], [5.411, 6.386, 5.638], [4.66, 1.943, 6.612], [0.157, 7.94, 5.39], [6.974, 6.236, 6.109], [9.186, 7.308, 14.572], [3.128, 1.704, 9.927], [8.355, 2.932, 11.346], [1.915, 0.639, 7.848], [9.534, 1.0, 6.055], [1.792, 3.168, 7.977], [2.84, 7.321, 5.473], [8.152, 7.243, 8.67], [7.395, 0.229, 8.274], [2.162, 9.77, 5.587], [4.149, 7.168, 7.773], [7.429, 4.682, 5.791], [3.195, 5.057, 6.557], [1.643, 8.293, 5.97], [1.934, 2.982, 11.94], [4.67, 6.683, 10.027], [9.048, 9.944, 5.788], [7.467, 2.858, 7.704], [6.189, 6.036, 12.144], [3.312, 5.465, 11.82], [5.789, 1.296, 11.758], [4.41, 3.12, 7.701], [1.981, 0.748, 6.202], [3.052, 1.872, 11.542], [0.61, 1.951, 9.942], [5.687, 8.947, 8.725], [2.535, 0.542, 12.264], [7.337, 3.072, 6.096], [9.196, 7.953, 7.642], [1.437, 8.235, 7.567], [7.825, 8.164, 14.244], [2.318, 0.759, 18.08], [7.167, 8.334, 19.533], [1.959, 0.527, 22.818], [0.206, 6.925, 23.242], [9.555, 0.384, 17.846], [1.962, 9.774, 21.234], [8.6, 2.988, 17.4], [5.46, 9.781, 21.23], [8.958, 0.528, 22.816], [5.459, 7.254, 21.431], [6.798, 7.156, 17.204], [5.459, 0.531, 22.815], [1.636, 1.873, 14.792], [5.38, 3.551, 17.287], [5.459, 2.004, 21.425], [8.893, 9.238, 18.974], [7.21, 8.368, 21.714], [7.21, 4.485, 23.187], [5.459, 5.78, 22.819], [0.211, 3.113, 21.716], [3.71, 4.484, 23.191], [0.09, 3.013, 19.498], [1.518, 3.79, 15.25], [0.17, 8.06, 15.992], [1.616, 8.817, 17.21], [7.668, 5.802, 18.647], [3.123, 4.649, 14.353], [3.747, 9.362, 14.652], [0.209, 4.483, 23.187], [8.96, 7.249, 21.421], [0.498, 5.628, 18.512], [7.212, 6.928, 23.241], [8.997, 8.022, 17.318], [7.21, 3.117, 21.713], [1.959, 7.246, 21.428], [5.204, 6.394, 17.848], [3.708, 8.366, 21.718], [6.896, 3.312, 16.12], [7.21, 9.735, 23.189], [0.208, 9.733, 23.185], [7.243, 3.149, 19.633], [1.959, 1.996, 21.426], [3.782, 8.806, 19.508], [6.664, 3.946, 14.271], [3.707, 6.926, 23.246], [9.23, 4.931, 17.786], [8.96, 1.999, 21.426], [2.189, 3.511, 17.222], [10.27, 4.666, 16.031], [1.662, 4.189, 19.06], [3.709, 3.117, 21.716], [2.019, 9.552, 19.017], [6.603, 7.562, 15.12], [8.7, 1.945, 19.136], [1.959, 5.777, 22.82], [5.459, 4.532, 21.232], [3.708, 1.676, 23.242], [3.71, 9.734, 23.191], [3.88, 2.189, 17.785], [7.208, 1.678, 23.24], [8.957, 9.777, 21.231], [3.639, 3.556, 19.484], [5.642, 9.798, 19.108], [8.96, 4.526, 21.23], [0.209, 1.674, 23.245], [0.415, 4.546, 13.581], [8.877, 0.597, 15.891], [4.912, 1.059, 18.936], [8.959, 5.779, 22.813], [7.794, 5.271, 16.252], [0.21, 8.362, 21.713], [1.961, 4.525, 21.235], [1.373, 6.922, 15.09], [8.491, 4.578, 11.436], [4.246, 1.162, 16.107], [5.655, 10.192, 15.291], [8.927, 5.097, 14.312], [6.038, 9.162, 17.223], [0.288, 0.855, 13.387], [5.739, 4.779, 19.085], [7.916, 9.71, 14.764], [7.004, 1.318, 16.014], [2.371, 0.043, 15.88], [0.226, 8.75, 19.615], [1.788, 6.088, 13.247], [3.725, 9.282, 12.592], [10.164, 9.61, 12.344], [0.161, 9.954, 15.185], [9.39, 1.918, 14.63], [5.51, 0.282, 12.946], [4.973, 4.592, 13.093], [7.519, 0.341, 19.278]]}, "notes_on_the_results": {"known_limit": "Where our DFT code holds a lanthanide's 4f shell in the core, it uses pslibrary's PAW files with an added f projector. That projector was set by agreement with VASP, so a repeat in VASP isn't wholly independent. "}, "run_times": ["melt and quench of 2 cells with the learned potential PET-MAD, 64 runs (164 atoms): 2,667 to 5,602 s each on 4 vCPUs (AMD EPYC, Intel Xeon).", "r²SCAN relaxation in our DFT code, 127 runs (164 atoms): 112 to 2,844 s each on 16 vCPUs (AMD EPYC, Intel Xeon).", "HSE06 single point in our DFT code, 4 runs (164 atoms): 563 to 2,771 s each on 16 vCPUs (AMD EPYC, Intel Xeon)."]}